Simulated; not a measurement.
{"film": "amorphous SiO₂ of ordinary density, built by bond switching", "guest": "Os", "charge": "0", "method": "Plane-wave PAW DFT in our DFT code, at Γ, in fixed periodic cells with one added atom of the guest. Many starts were proposed by a learned potential, and r²SCAN found every structure here, with a cutoff of 330 eV, coarse grids and a held total spin. Energies are single points at those structures, with a free spin and the program's search for lower electronic states, in r²SCAN, r²SCAN+rVV10 and PBEsol at 570 eV, and in HSE06 and DD-PBE0 at 510 eV. (The cutoffs are smooth, and the program's warnings quote their upper ends, 10% higher.) Another method may prefer another site, spin or path than r²SCAN's. DD-PBE0 is PBE0 with 1/ε∞ of exact exchange, here 0.47. A full shell with a wide gap was tested for a magnetic state only in r²SCAN. There is no spin–orbit coupling, and no thermal or zero-point term. A cell's highest filled and lowest empty Kohn–Sham levels are given where they lie at the guest, shifted for its images, which can put them outside the gap.", "cells": "The film is modelled by 5 periodic cells, with no surface, which were chosen from 12 for a low energy and a wide gap. Each was built from chosen groups, with no dangling bond, by Wooten, Winer and Weaire's bond switching on our own rough springs, at a chosen 2.2 g/cm³, so its chemistry is assumed, and a deposited film has more defects. The learned potential PET-MAD-S 1.6 then relaxed each, with or without a brief anneal, and kept whichever of 50 or more local disturbances lowered it, and r²SCAN+rVV10 relaxed it to zero stress. This record uses 2 of them.", "check_against_measurements": "This film and charge haven't been checked. In the method's main check, which it missed, singly charged ions' barriers in SiO₂ and As₂Se₃ were about a quarter too low. Six looser comparisons were from 56% too low to 31% too high, and four disputed or doubtful measurements were missed by factors of 2 to 9.", "known_errors": "Cells' barriers scatter by a median 21% of their mean. A missed chain leaves a barrier too high, and a missed site too low. Searched twice as hard from another seed, 11 barriers under 2.8 eV moved by a mean of 7% (37% at worst). Higher ones are usually too high: 11 moved by a mean of 12% (39% at worst), mostly downwards. The RPA, at r²SCAN's structures, differed from 113 full shells' barriers by a mean of 4%, and VASP's r²SCAN from 14 barriers by 1%. In cells four times as large, 9 barriers at charge +1 moved by a mean of 1.4%, and 3 other saddles weren't found again. Real films have rarer and deeper traps, and other defects, than a few small cells do.", "film_alone": {"atoms_in_a_cell": {"Si": 36, "O": 72}, "density_g_per_cm3": 2.27, "r²SCAN_permittivity_at_Γ_as_a_median_of_three_cells": {"static": 3.81, "optical": 2.13}, "gap_at_Γ_eV": {"r²SCAN": 6.45, "r²SCAN+rVV10": 6.32, "PBEsol": 5.72, "HSE06": 7.55, "DD-PBE0": 10.63}}, "definitions": "A cell's barrier is the highest top on the lowest chain of hops found that takes the guest from its lowest site to a site at least 10 Å away, and counts from the lowest site. The search, in r²SCAN, pulled the guest from the low sites in many directions, ran elastic bands between some of them, converged the saddles that mattered, and relaxed to both sides of each. The other methods were run only at the first site and r²SCAN's one or two highest tops, so they can miss their own highest. It's that atom's own barrier, with no field and no other defect. The charge is the whole cell's, and the barrier has no correction for its images. The film's strain energy is that of its atoms as they stand, with the guest taken away, over the untouched film. Its lasting change compares the last site with the first, each emptied and relaxed. Two of the film's atoms count as bonded up to 0.33 Å over their covalent radii's sum, unless both are Si, Ge, B or P and they share two or more N, O or C neighbours. A bond is listed as broken or made only if their distance also changes by over 0.5 Å, and a metal's contacts with metals, Si or Ge aren't listed.", "this_charge's_mean_energy_over_the_stablest_at_mid-gap_eV": {"r²SCAN": 0.0, "HSE06": 0.07}, "mean_barrier_eV": {"r²SCAN": 2.42, "r²SCAN+rVV10": 2.43, "PBEsol": 2.48, "HSE06": 2.35, "DD-PBE0": 2.29}, "methods_spread_percent_of_r²SCAN's": 8, "methods_agree_on_the_cells'_order": true, "rates": {"about": "log₁₀ of the rate a second of such a move, from each method's mean barrier, with an assumed prefactor of 10¹³ a second, no field, and the film and the charge unchanged. An error of 0.2 eV is 1.5 powers of ten at 400 °C.", "100 °C": {"r²SCAN": -19.7, "r²SCAN+rVV10": -19.8, "PBEsol": -20.5, "HSE06": -18.7, "DD-PBE0": -17.9, "r²SCAN's_slowest_and_fastest_cells": [-26.1, -13.4]}, "400 °C": {"r²SCAN": -5.1, "r²SCAN+rVV10": -5.2, "PBEsol": -5.6, "HSE06": -4.6, "DD-PBE0": -4.1, "r²SCAN's_slowest_and_fastest_cells": [-8.7, -1.6]}}, "by_cell": {"cell 1": {"search": "8 paths that a learned potential proposed, 489 pulls (55 of them drawing together atoms of the film that had lost a bond) and 30 bands met 202 sites and 58 converged saddles, in 18,056 force calls, of which the last 4,356 gained little or nothing.", "barrier_eV": {"r²SCAN": 1.96, "r²SCAN+rVV10": 2.0, "PBEsol": 2.31, "HSE06": 1.67, "DD-PBE0": 1.41}, "r²SCAN": {"lowest_site": {"film's_bonds_changed": {"broken": {"Si–O": 2}}, "neighbours_Å": "O 1.74, O 2.24, Si 2.31, Si 2.31, O 2.63", "guest's_Bader_charge_e": -0.33, "cell's_moment_μB": 2.0, "guest's_Hirshfeld_moment_μB": 1.2, "highest_filled_level": {"over_the_film's_valence_edge_eV": 2.76, "share_on_the_guest": 0.52}, "lowest_empty_level": {"over_the_film's_valence_edge_eV": 4.41, "share_on_the_guest": 0.55}, "film's_strain_energy_eV": 10.28, "atoms_within_3.6_Å_of_the_guest_xyz": "O -1.29 -0.29 1.13; O 1.44 0.07 -1.71; Si 0.22 2.29 0.20; Si 1.84 -0.45 1.33; O -0.91 -0.67 -2.38; O 2.88 -1.08 0.19; Si 0.58 -0.50 -3.01; O -1.24 2.89 0.67; Si 3.01 -0.25 -1.18; O 1.49 -1.59 2.41; O 1.32 2.83 1.26; O 0.64 3.16 -1.14; Si -2.37 0.12 -2.48; O 2.78 0.68 2.03; O -3.28 -0.29 -1.21"}, "highest_top": {"distance_from_the_lowest_site_Å": 2.3, "film's_bonds_changed_since_then": {"broken": {"Si–O": 1}, "made": {"Si–O": 2}}, "neighbours_Å": "O 1.94, Si 2.23, O 2.67", "guest's_Bader_charge_e": -0.06, "cell's_moment_μB": 2.0, "guest's_Hirshfeld_moment_μB": 1.78, "highest_filled_level": {"over_the_film's_valence_edge_eV": 3.16, "share_on_the_guest": 0.73}, "lowest_empty_level": {"over_the_film's_valence_edge_eV": 4.65, "share_on_the_guest": 0.79}, "film's_strain_energy_eV": 5.55, "atoms_within_3.6_Å_of_the_guest_xyz": "O -1.88 -0.05 -0.50; Si 0.31 0.51 -2.15; Si -2.37 0.64 0.86; O -1.40 1.92 1.21; O 1.58 -0.52 -2.36; O -2.20 -0.48 2.03; O 2.66 1.11 0.99; O 0.64 2.10 -2.43; O 0.95 3.08 1.21; O -0.68 0.06 -3.38; Si -0.44 2.94 2.00"}, "hops": [{"top_eV": 1.96, "neighbours_at_the_top_Å": "O 1.94, Si 2.23, O 2.67", "next_site_eV": 0.55, "neighbours_there_Å": "O 1.70, Si 2.33, Si 2.34", "guest_moves_Å": 4.4, "film's_largest_move_Å": 2.3, "lesser_sites_passed": 4}, {"top_eV": 1.56, "neighbours_at_the_top_Å": "O 1.83, Si 2.29", "next_site_eV": 0.89, "neighbours_there_Å": "O 1.90, Si 2.28", "guest_moves_Å": 1.1, "film's_largest_move_Å": 2.3, "lesser_sites_passed": 1}, {"top_eV": 1.84, "neighbours_at_the_top_Å": "O 2.06, O 2.21", "next_site_eV": 1.09, "neighbours_there_Å": "O 1.86, O 2.19, Si 2.29", "guest_moves_Å": 2.1, "film's_largest_move_Å": 1.3, "lesser_sites_passed": 3}, {"top_eV": 1.5, "neighbours_at_the_top_Å": "O 1.89, Si 2.25, O 2.64", "next_site_eV": 0.72, "neighbours_there_Å": "O 1.93, O 2.08, Si 2.34, Si 2.47", "guest_moves_Å": 1.8, "film's_largest_move_Å": 0.9}, {"top_eV": 1.53, "neighbours_at_the_top_Å": "O 1.89, Si 2.25, O 2.60", "next_site_eV": 0.78, "neighbours_there_Å": "O 1.71, Si 2.31, Si 2.34", "guest_moves_Å": 2.0, "film's_largest_move_Å": 1.9, "lesser_sites_passed": 3}, {"top_eV": 1.89, "neighbours_at_the_top_Å": "O 2.00, O 2.13, Si 2.31, Si 2.49", "next_site_eV": 1.58, "neighbours_there_Å": "O 2.05, O 2.12, Si 2.27", "guest_moves_Å": 1.7, "film's_largest_move_Å": 2.1, "lesser_sites_passed": 1}], "film's_bonds_changed_at_the_end": {"made": {"Si–O": 2}}, "lasting_change_in_the_film_eV": 0.0}}, "cell 2": {"search": "5 paths that a learned potential proposed, 287 pulls (62 of them drawing together atoms of the film that had lost a bond) and 15 bands met 166 sites and 42 converged saddles, in 11,718 force calls, of which the last 7,703 gained little or nothing.", "barrier_eV": {"r²SCAN": 2.89, "r²SCAN+rVV10": 2.86, "PBEsol": 2.65, "HSE06": 3.03, "DD-PBE0": 3.17}, "r²SCAN": {"lowest_site": {"film's_bonds_changed": {"broken": {"Si–O": 1}}, "neighbours_Å": "O 1.92, O 2.11, Si 2.22", "guest's_Bader_charge_e": 0.01, "cell's_moment_μB": 2.0, "guest's_Hirshfeld_moment_μB": 1.78, "highest_filled_level": {"over_the_film's_valence_edge_eV": 3.51, "share_on_the_guest": 0.68}, "lowest_empty_level": {"over_the_film's_valence_edge_eV": 4.48, "share_on_the_guest": 0.82}, "film's_strain_energy_eV": 5.16, "atoms_within_3.6_Å_of_the_guest_xyz": "O -1.25 -1.30 -0.65; O 1.55 1.40 0.29; Si 1.50 -1.56 0.51; O -0.23 2.98 -0.86; O 2.97 -0.81 0.69; Si 2.91 0.77 1.02; O 1.63 -2.65 -0.69; Si 1.33 2.87 -0.45; Si -2.24 -1.42 -1.89; O 1.24 -2.54 1.80; O -1.23 -2.14 2.46; O -1.51 2.88 1.39"}, "highest_top": {"distance_from_the_lowest_site_Å": 5.1, "film's_bonds_changed_since_then": {"made": {"Si–O": 1}}, "neighbours_Å": "O 2.18, O 2.25, Si 2.37, O 2.67, O 2.68", "guest's_Bader_charge_e": 0.04, "cell's_moment_μB": 2.0, "guest's_Hirshfeld_moment_μB": 1.71, "highest_filled_level": {"over_the_film's_valence_edge_eV": 3.18, "share_on_the_guest": 0.79}, "lowest_empty_level": {"over_the_film's_valence_edge_eV": 4.95, "share_on_the_guest": 0.71}, "film's_strain_energy_eV": 3.16, "atoms_within_3.6_Å_of_the_guest_xyz": "O -1.65 1.40 0.24; O 1.42 -1.05 1.39; Si 0.45 -1.13 -2.03; O 0.50 2.61 -0.18; O 1.88 -1.57 -1.08; Si 1.83 0.38 2.08; O 0.44 1.10 2.57; O -1.00 -0.44 -2.64; Si 1.85 -2.28 0.35; O -2.68 -1.02 1.06; Si -2.96 0.55 0.89; Si -1.02 2.97 0.26; O 2.60 1.43 1.11; Si 2.07 2.73 0.27; O -0.06 -2.73 -2.13"}, "hops": [{"top_eV": 1.69, "top_is": "the highest point of a pull or a band, as no saddle converged", "neighbours_at_the_top_Å": "O 1.77, Si 2.34, Si 2.37, O 2.47", "next_site_eV": 0.81, "neighbours_there_Å": "O 1.72, Si 2.35, Si 2.37, O 2.40", "guest_moves_Å": 0.5, "film's_largest_move_Å": 2.8, "lesser_sites_passed": 1}, {"top_eV": 1.37, "neighbours_at_the_top_Å": "O 1.78, Si 2.33, Si 2.38, O 2.39", "next_site_eV": 0.81, "neighbours_there_Å": "O 1.87, O 2.15, Si 2.28", "guest_moves_Å": 1.5, "film's_largest_move_Å": 1.8}, {"top_eV": 2.73, "neighbours_at_the_top_Å": "O 1.94, Si 2.26, O 2.54, O 2.59", "next_site_eV": 2.15, "neighbours_there_Å": "O 1.92, O 2.23, Si 2.28, O 2.52", "guest_moves_Å": 2.9, "film's_largest_move_Å": 1.1, "lesser_sites_passed": 6}, {"top_eV": 2.89, "neighbours_at_the_top_Å": "O 2.18, O 2.25, Si 2.37, O 2.67, O 2.68", "next_site_eV": 0.95, "neighbours_there_Å": "O 1.92, O 2.24, Si 2.26", "guest_moves_Å": 3.8, "film's_largest_move_Å": 1.0, "lesser_sites_passed": 5}, {"top_eV": 1.87, "top_is": "the highest point of a pull or a band, as no saddle converged", "neighbours_at_the_top_Å": "O 1.86, Si 2.32, O 2.39, Si 2.62", "next_site_eV": 0.91, "neighbours_there_Å": "O 1.85, O 2.14, Si 2.33", "guest_moves_Å": 1.2, "film's_largest_move_Å": 0.7, "lesser_sites_passed": 2}, {"top_eV": 2.74, "neighbours_at_the_top_Å": "O 2.12, O 2.26, Si 2.37, O 2.37", "next_site_eV": 0.81, "neighbours_there_Å": "O 1.89, O 2.27, Si 2.31, O 2.50", "guest_moves_Å": 2.7, "film's_largest_move_Å": 1.3, "lesser_sites_passed": 2}], "film's_bonds_changed_at_the_end": {"broken": {"Si–O": 1}, "made": {"Si–O": 1}}, "lasting_change_in_the_film_eV": 0.0}}}, "doubts": ["Some of these results are doubtful; see the notes after them."], "notes_on_the_results": {"doubts": ["In the single step over the highest top in cell 2, one of the film's atoms moves 1.5 Å, and the guest only 0.4 Å. That may be what frees the guest, or a lower chain may avoid it."]}, "run_times": ["further relaxations at one charge, in r²SCAN at the searches' cutoff, in our DFT code, 2 runs (109 atoms): 186 to 191 s each on one H100.", "a stretch of the search for hops, in r²SCAN at the searches' cutoff, in our DFT code, 4 runs (109 atoms): 1,047 to 4,113 s each on one H100.", "searches for saddles and their ends with a learned potential, and not DFT, 4 runs (109 atoms): 297 to 652 s each on one shared H100.", "saddles from proposed paths, in r²SCAN at the searches' cutoff, in our DFT code, 2 runs (109 atoms): 276 to 710 s each on one H100.", "bands that could complete a lower chain, in r²SCAN at the searches' cutoff, in our DFT code, 2 runs (109 atoms): 65 to 130 s each on one H100.", "single points in r²SCAN, with the search for lower states, in our DFT code, 6 runs (108 to 109 atoms): 256 to 906 s each on 8 vCPUs (AMD EPYC 9755).", "single points in r²SCAN, then r²SCAN+rVV10, then PBEsol, with the search for lower states, in our DFT code, 6 runs (109 atoms): 223 to 493 s each on 8 vCPUs (AMD EPYC 9755).", "single points in HSE06, then DD-PBE0, with the search for lower states, in our DFT code, 6 runs (109 atoms): 35 to 59 s each on one H100.", "relaxations of the film with the guest taken out, in r²SCAN at the searches' cutoff, in our DFT code, 2 runs (108 atoms): 241 to 299 s each on 4 vCPUs (AMD EPYC 9755)."]}